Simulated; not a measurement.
{"formula": "Zr", "space_group": "P6/mmm", "property": "surface energy and work function", "of": {"face": "(1 0 -1 0)", "terminations": ["Zr, with Zr at 1.46 Å beneath it as cut", "Zr, with Zr at 1.46 Å beneath it as cut"]}, "method": {"name": "r²SCAN on a slab", "program": "dft", "known_error": "In our r²SCAN tests, work functions were 0.2 eV too low on average and up to 0.7 (37 faces of 16 crystals), and five elements' mean surface energies within 21% of measurement; compounds' are untested."}, "notes": ["The surface stress is rough: in our test on one face of a metal, it went from 0.8 to 1.9 N/m with the mesh and the thickness.", "The cut breaks 44.0 Zr–Zr (2.91 to 3.31 Å) bonds per nm², for the two new faces together.", "The slab's two sides end in the same planes, but their atoms may lie differently, so its energy and stress are their means, and any pair of numbers has one for each.", "The slab is bare and stoichiometric. A learned potential (PET-OMat) chose its cut and starting positions, from which r²SCAN relaxed it, with its middle held. A reconstruction may have been missed, and no other thickness was tried."], "values": {"mean_surface_energy_J_per_m2": 2.05, "work_function_eV": [3.51, 3.42], "mean_tensile_surface_stress_averaged_over_directions_N_per_m": 1.4, "outer_atoms_move_out_from_slab_middle_A": [{"Zr": -0.22}, {"Zr": -0.14}]}, "measured": ["Measured on Zr (α (hcp), P63/mmc): mean surface energy 1.9 J/m².", "Measured on Zr (P63/mmc): work function 4.13 eV (thermionic emission).", "Measured on Zr (α, P63/mmc): work function 4.05 eV.", "Measured on Zr (P63/mmc): work function 4.05 eV (thermionic)."], "structure": {"cell": {"a": 5.039, "c": 3.157}, "sites": [["Zr", "1a", 0, 0, 0], ["Zr", "2d", "1/3", "2/3", 0.5]], "relaxed_in": "r²SCAN", "starting_structure": "a calculated one from the Materials Cloud three-dimensional crystals database, as copied in the data set Massive Atomic Diversity", "slab": {"atoms": 12, "thickness_A": 17.5, "surface_cell": {"a": 3.16, "b": 5.04, "gamma": 90.0}}}, "ground_state": {"method": "r²SCAN", "program": "dft", "energy_above_hull_meV_per_atom": 0, "magnetic_order": "none"}, "notes_on_the_results": {"notes": ["Another cut of this face gives 2.0 J/m²."]}, "run_times": {"this_property": ["The learned potential PET-OMat, first guess at the structure, which DFT may not use (3 atoms): 8 s on 4 vCPUs (AMD EPYC).", "The learned potential PET-OMat, screening and relaxations of candidate slabs, 3 runs (at most 112 atoms): from 29 s (1 face) to 86 s (11 faces) on 16 vCPUs, summing to 2.4 min.", "r²SCAN relaxation in a fixed cell, 5 runs (cell with vacuum): from 13 s (15 atoms, 64 k-points, 6 steps) to 44 s (30 atoms, 40 k-points, 5 steps) on 16 vCPUs (AMD EPYC), summing to 2.4 min.", "r²SCAN single point, 6 runs: from 10 s (6 atoms, 1,617 k-points) to 42 s (24 atoms, 108 k-points, cell with vacuum) on 16 vCPUs (AMD EPYC), summing to 2.3 min.", "r²SCAN single point, 4 runs: from 8 s (3 atoms, 2,541 k-points) to 30 s (15 atoms, 121 k-points, cell with vacuum) on 4 vCPUs (AMD EPYC), summing to 79 s.", "Together these used 2.0 vCPU-hours.", "These runs were for 5 cuts of its faces together."]}}